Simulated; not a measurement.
{"material": "amorphous SiO₂/largely crystalline HfO₂ with an oxide layer of 50% Tb and 50% W", "family": "dipole layers between amorphous silica and largely crystalline hafnia", "design": {"dopant": "W", "codopant": "Tb", "share": 50}, "added_cations_1e14_per_cm2": {"Tb": 3.63, "W": 3.63}, "method": "Learned potentials made this structure. NEP89 quenched the two films, and PET-MAD relaxed them, and then, with every mass set to 25 u, melted the middle of the stack at 5000 K, held it at 3200 K for 4.5 ps, cooled it to 1400 K in 9 ps and then to 100 K, and relaxed it. r²SCAN in our DFT code at 500 eV (PAW, Γ point, dipole correction) then relaxed it for up to 12 steps, towards 0.12 eV/Å. Atoms tagged 0 stayed where the potentials put them, and those tagged 2 moved as one body. The undoped stacks' and crystalline oxides' values were calculated beforehand in our DFT code, with the same PAW files. A threshold shift is the vacuum step of a blank, which is the same stack with a layer of HfO₂, less this stack's. The learned potential is poor for open 4f shells, so it melted Y in place of Tb, and only the DFT relaxation tells the two apart. There Tb is trivalent, with its 4f electrons held in the core, so their levels are left out of the gap.", "check_against_measurements": "This method missed its check: for six elements, differences between mean shifts were 0.32 V off, where 0.25 was allowed and predicting no change gives 0.44. That supports a large change's direction, and not its size. The other quantities are unchecked. No measured shift was compared for Tb. No measured shift was compared for W.", "limits": "There is no silicon channel, gate metal or fixed charge, and the layer was put at the interface by hand. The potentials have no explicit long-range electrostatics. PET-MAD's energies favour large dipoles more than r²SCAN's do, so it probably exaggerates differences between layers. The slab's free faces can set its gap. The melt's height is fixed by an assumed volume for each oxide, which the added thickness mostly repeats.", "note": "This is one small glass. Its step scatters from glass to glass by 0.6 to 1.2 V, depending on the layer, so only the mean of many is a prediction. A state's shares are as our DFT code divides it among the atoms, and another division would give other shares.", "caution": "Some of these results are doubtful; see the notes after them.", "zero_of_the_shifts": "The blank only adds HfO₂ to HfO₂, which should shift nothing, yet its vacuum step lies 0.26 ± 0.05 V from that of the stack with no layer, for an unknown cause. So the zero of these shifts is unsure by about that much, and those from the blank were mostly more negative than the measured ones. This layer's mean shift is negative from the blank and positive from the stack with no layer, so the calculation doesn't show which way it moves a threshold.", "threshold_shift_of_all_cells_V": {"mean": -0.208, "standard_error": 0.063, "cells": 125, "mean_from_the_stack_with_no_layer": 0.048}, "r2SCAN": {"vacuum_step_hafnia_less_silica_eV": -0.689, "slab_gap_eV": 2.705, "highest_filled_state_shares": {"O": 0.96, "Si": 0.0, "Hf": 0.04, "Tb": 0.0, "W": 0.0}, "lowest_empty_state_shares": {"O": 0.4, "Si": 0.0, "Hf": 0.08, "Tb": 0.01, "W": 0.5}, "threshold_shift_V": -1.151, "largest_force_left_eV_per_angstrom": 0.059, "dopants": {"Tb": {"effective_coordination_number": 5.01, "oxygen_bond_angstrom": 2.266, "share_of_its_oxygens_on_Si": 0.3, "share_of_its_oxygens_on_Hf": 0.5}, "W": {"effective_coordination_number": 4.42, "oxygen_bond_angstrom": 1.834, "share_of_its_oxygens_on_Si": 0.1, "share_of_its_oxygens_on_Hf": 0.7}}, "Si_O_Si_bridges": 43, "oxygens_on_one_Si": 10, "O_O_bonds": 0}, "structure_from_the_learned_potentials": {"cell_angstrom": [10.5, 10.5, 30.0], "elements": "O Si O Si O O Si Si O Si O Si O O O O Si O O O O Si Si O O O Si O O O O O Si O O O O Si O O O O Si O O Si Si Si O O O Si O O Si O O O O O O Si Si O O O O O Si Si Si Si O Hf O O Hf O O O Hf Hf O O O Hf O Hf O Hf O O Hf O O O O Hf O O O O O Hf Hf O O Hf Hf O O Hf Hf O Hf O O Hf O O O O O O O O Hf O Hf O Hf O O O O O O Hf O O O Hf Hf Hf O O Tb W O O Tb W O O W O O Tb O Tb O O O O O O O W O O", "tags": "00111000011111000101011110011001010101110110101111110011011000000000001111222222211212111121222212111111212122222222212111122221112212121111211111111111111111111111111111", "positions_angstrom": [[10.264, 2.8, 5.515], [2.263, 7.018, 7.059], [4.416, 5.202, 13.118], [8.694, 0.23, 11.56], [3.432, 6.564, 11.09], [3.798, 2.827, 8.304], [10.419, 5.594, 7.554], [8.931, 3.667, 6.023], [3.517, 6.931, 6.056], [3.573, 5.06, 11.703], [5.777, 1.98, 9.772], [4.301, 2.667, 9.837], [7.66, 3.96, 11.282], [5.074, 10.211, 10.92], [2.628, 7.058, 8.639], [5.298, 7.05, 7.88], [6.586, 6.3, 8.472], [5.159, 0.102, 15.249], [7.691, 7.498, 8.537], [8.734, 6.355, 10.654], [1.378, 5.684, 6.876], [0.71, 5.249, 12.002], [4.535, 1.497, 14.546], [9.24, 2.416, 9.975], [10.362, 0.11, 11.162], [4.754, 1.205, 6.362], [3.985, 2.627, 6.7], [7.646, 0.198, 10.291], [2.156, 4.495, 12.222], [5.816, 10.239, 8.333], [1.142, 0.468, 6.145], [3.23, 1.878, 20.027], [9.658, 3.0, 8.585], [2.73, 10.363, 12.499], [2.437, 2.69, 6.151], [0.299, 6.251, 13.167], [10.167, 6.987, 8.331], [7.413, 5.539, 11.155], [4.286, 4.082, 10.642], [4.89, 1.325, 12.951], [7.506, 3.908, 5.237], [1.632, 8.568, 10.612], [6.106, 0.371, 9.818], [3.308, 9.922, 7.455], [10.202, 3.969, 11.91], [5.055, 7.336, 6.292], [0.466, 9.541, 10.031], [9.037, 7.368, 9.412], [6.322, 5.807, 9.994], [8.714, 1.719, 12.295], [9.54, 8.771, 9.934], [7.462, 5.781, 14.175], [1.452, 8.335, 6.551], [1.031, 9.946, 8.551], [2.165, 7.091, 10.197], [3.368, 1.666, 10.712], [5.306, 8.948, 6.069], [0.968, 6.052, 10.589], [2.645, 6.338, 14.974], [5.923, 6.235, 5.427], [10.247, 4.506, 8.737], [1.723, 9.815, 7.13], [6.281, 4.722, 5.998], [6.855, 5.044, 7.488], [4.933, 3.802, 6.07], [8.547, 2.899, 7.406], [9.44, 5.187, 6.333], [0.447, 2.175, 8.0], [0.943, 2.064, 6.43], [4.836, 10.209, 7.027], [3.97, 0.577, 11.797], [8.974, 3.056, 11.434], [6.219, 5.362, 15.173], [9.656, 9.716, 20.034], [0.738, 6.497, 24.7], [0.733, 8.939, 24.761], [9.488, 2.551, 24.338], [2.484, 6.546, 22.741], [4.234, 6.496, 24.698], [2.485, 1.299, 22.757], [2.484, 7.792, 24.33], [5.149, 10.116, 17.235], [2.043, 3.716, 17.819], [9.484, 9.271, 22.948], [10.064, 1.702, 14.923], [5.987, 2.551, 24.339], [8.66, 6.656, 16.878], [5.243, 1.73, 19.641], [0.32, 4.92, 16.078], [2.628, 10.42, 20.291], [5.982, 6.55, 22.74], [3.74, 8.587, 16.71], [0.737, 5.134, 23.223], [2.485, 4.017, 22.941], [7.736, 8.939, 24.763], [0.735, 3.696, 24.757], [9.264, 1.11, 19.801], [9.485, 7.795, 24.331], [7.789, 9.575, 21.041], [6.955, 5.97, 12.636], [0.78, 10.354, 21.113], [6.036, 10.264, 19.1], [6.872, 2.902, 19.924], [9.579, 6.01, 20.572], [4.235, 10.386, 23.239], [5.997, 7.26, 19.701], [9.488, 6.547, 22.744], [2.139, 5.418, 17.012], [7.736, 10.387, 23.241], [5.987, 4.022, 22.944], [7.736, 1.254, 24.716], [2.486, 2.549, 24.339], [0.735, 10.386, 23.24], [9.489, 4.017, 22.939], [7.738, 5.133, 23.22], [0.738, 1.252, 24.716], [4.233, 8.937, 24.759], [8.647, 2.759, 18.954], [4.236, 1.251, 24.714], [2.943, 1.618, 14.729], [4.083, 5.309, 21.042], [8.604, 7.544, 19.341], [9.566, 4.448, 19.296], [5.986, 9.275, 22.951], [7.739, 3.696, 24.754], [5.986, 1.303, 22.757], [5.984, 7.793, 24.33], [4.179, 5.162, 16.456], [5.703, 3.675, 16.915], [4.573, 0.092, 21.101], [4.235, 5.133, 23.222], [2.484, 9.272, 22.948], [6.545, 8.436, 17.093], [9.486, 1.298, 22.758], [0.327, 7.694, 20.557], [7.733, 6.499, 24.694], [3.417, 10.381, 18.29], [2.2, 7.006, 20.683], [0.926, 5.208, 21.085], [2.404, 6.127, 18.894], [4.234, 3.694, 24.755], [9.482, 3.456, 15.829], [5.898, 9.022, 20.692], [5.878, 5.2, 20.14], [9.916, 9.438, 15.051], [8.137, 9.73, 12.676], [1.335, 0.594, 13.926], [4.398, 6.09, 14.719], [1.42, 10.345, 16.173], [1.209, 7.591, 16.809], [10.208, 6.921, 15.071], [2.091, 9.132, 17.272], [8.038, 7.268, 14.5], [9.689, 1.903, 17.304], [9.442, 0.23, 16.28], [6.578, 5.487, 18.11], [7.761, 3.424, 17.014], [2.57, 3.925, 19.846], [8.602, 4.666, 14.459], [6.994, 9.204, 14.338], [3.486, 8.492, 20.47], [7.692, 5.356, 21.075], [9.443, 9.795, 17.823], [4.783, 3.829, 18.946], [5.283, 2.774, 15.205], [7.711, 0.235, 15.936], [5.375, 1.7, 17.623], [7.415, 7.121, 18.004], [5.099, 7.672, 14.435], [1.283, 9.428, 18.895]]}, "structure_after_r2SCAN": {"cell_angstrom": [10.5, 10.5, 30.0], "elements": "O Si O Si O O Si Si O Si O Si O O O O Si O O O O Si Si O O O Si O O O O O Si O O O O Si O O O O Si O O Si Si Si O O O Si O O Si O O O O O O Si Si O O O O O Si Si Si Si O Hf O O Hf O O O Hf Hf O O O Hf O Hf O Hf O O Hf O O O O Hf O O O O O Hf Hf O O Hf Hf O O Hf Hf O Hf O O Hf O O O O O O O O Hf O Hf O Hf O O O O O O Hf O O O Hf Hf Hf O O Tb W O O Tb W O O W O O Tb O Tb O O O O O O O W O O", "tags": "00111000011111000101011110011001010101110110101111110011011000000000001111222222211212111121222212111111212122222222212111122221112212121111211111111111111111111111111111", "positions_angstrom": [[10.264, 2.8, 5.515], [2.263, 7.018, 7.059], [4.6, 5.203, 13.021], [8.794, 0.27, 11.485], [3.489, 6.574, 11.078], [3.798, 2.827, 8.304], [10.419, 5.594, 7.554], [8.931, 3.667, 6.023], [3.517, 6.931, 6.056], [3.658, 5.065, 11.672], [5.854, 2.006, 9.709], [4.364, 2.658, 9.814], [7.708, 4.004, 11.39], [5.269, 10.206, 10.902], [2.628, 7.058, 8.639], [5.298, 7.05, 7.88], [6.586, 6.3, 8.472], [5.431, 0.299, 15.17], [7.691, 7.498, 8.537], [8.802, 6.327, 10.604], [1.378, 5.684, 6.876], [0.806, 5.238, 11.971], [4.829, 1.683, 14.431], [9.226, 2.472, 9.986], [10.451, 0.16, 11.093], [4.754, 1.205, 6.362], [3.985, 2.627, 6.7], [7.772, 0.258, 10.188], [2.256, 4.503, 12.237], [5.816, 10.239, 8.333], [1.142, 0.468, 6.145], [3.644, 2.085, 19.857], [9.658, 3.0, 8.585], [3.048, 10.288, 12.54], [2.437, 2.69, 6.151], [0.423, 6.31, 13.073], [10.167, 6.987, 8.331], [7.473, 5.573, 11.152], [4.328, 4.081, 10.592], [5.174, 1.398, 12.845], [7.506, 3.908, 5.237], [1.655, 8.549, 10.623], [6.219, 0.404, 9.767], [3.308, 9.922, 7.455], [10.295, 3.959, 11.906], [5.055, 7.336, 6.292], [0.502, 9.527, 10.025], [9.046, 7.383, 9.399], [6.361, 5.796, 9.999], [8.772, 1.726, 12.283], [9.569, 8.767, 9.95], [7.699, 5.959, 14.107], [1.452, 8.335, 6.551], [1.031, 9.946, 8.551], [2.209, 7.081, 10.198], [3.496, 1.627, 10.721], [5.306, 8.948, 6.069], [1.052, 5.992, 10.535], [2.868, 6.468, 14.802], [5.923, 6.235, 5.427], [10.247, 4.506, 8.737], [1.723, 9.815, 7.13], [6.281, 4.722, 5.998], [6.855, 5.044, 7.488], [4.933, 3.802, 6.07], [8.547, 2.899, 7.406], [9.44, 5.187, 6.333], [0.447, 2.175, 8.0], [0.943, 2.064, 6.43], [4.836, 10.209, 7.027], [4.2, 0.578, 11.788], [9.02, 3.088, 11.464], [6.456, 5.56, 15.111], [10.059, 9.943, 19.878], [1.164, 6.839, 24.513], [1.159, 9.28, 24.574], [9.914, 2.892, 24.152], [2.91, 6.888, 22.554], [4.66, 6.838, 24.511], [2.911, 1.64, 22.57], [2.91, 8.134, 24.143], [5.529, 10.308, 17.147], [2.301, 3.893, 17.747], [9.911, 9.613, 22.761], [10.38, 1.89, 14.776], [6.413, 2.892, 24.152], [8.992, 6.798, 16.732], [5.651, 1.95, 19.52], [0.591, 5.101, 15.93], [3.06, 10.635, 20.121], [6.408, 6.892, 22.553], [4.143, 8.723, 16.637], [1.163, 5.475, 23.036], [2.911, 4.358, 22.755], [8.162, 9.281, 24.576], [1.162, 4.037, 24.57], [9.619, 1.328, 19.626], [9.911, 8.136, 24.144], [8.209, 9.785, 20.868], [7.096, 6.143, 12.603], [1.196, 10.657, 20.91], [6.438, 10.468, 18.975], [7.254, 3.193, 19.791], [9.984, 6.272, 20.396], [4.661, 10.727, 23.052], [6.446, 7.479, 19.541], [9.914, 6.888, 22.557], [2.402, 5.559, 16.888], [8.163, 10.728, 23.054], [6.413, 4.363, 22.757], [8.163, 1.595, 24.529], [2.912, 2.89, 24.152], [1.161, 10.727, 23.053], [9.915, 4.358, 22.753], [8.165, 5.475, 23.034], [1.165, 1.593, 24.529], [4.66, 9.279, 24.572], [9.016, 2.995, 18.804], [4.663, 1.593, 24.528], [3.241, 1.846, 14.571], [4.495, 5.594, 20.859], [9.014, 7.762, 19.149], [9.958, 4.664, 19.153], [6.413, 9.617, 22.765], [8.165, 4.037, 24.567], [6.412, 1.644, 22.57], [6.411, 8.135, 24.143], [4.402, 5.268, 16.299], [6.034, 3.863, 16.773], [4.998, 0.343, 20.945], [4.661, 5.474, 23.035], [2.91, 9.613, 22.761], [6.911, 8.624, 16.919], [9.912, 1.639, 22.571], [0.721, 7.949, 20.417], [8.16, 6.84, 24.507], [3.803, 10.592, 18.146], [2.61, 7.269, 20.481], [1.348, 5.496, 20.913], [2.773, 6.35, 18.709], [4.661, 4.036, 24.568], [9.771, 3.647, 15.653], [6.307, 9.222, 20.572], [6.29, 5.393, 19.977], [10.395, 9.682, 14.88], [8.266, 9.713, 12.547], [1.629, 0.688, 13.87], [4.611, 6.185, 14.573], [1.857, 10.545, 16.092], [1.543, 7.788, 16.645], [10.497, 7.164, 14.955], [2.484, 9.277, 17.144], [8.286, 7.439, 14.418], [9.973, 2.086, 17.132], [9.783, 0.422, 16.121], [6.901, 5.694, 17.955], [8.087, 3.644, 16.886], [2.944, 4.141, 19.757], [8.798, 4.8, 14.33], [7.081, 9.307, 14.213], [3.967, 8.712, 20.328], [8.104, 5.639, 20.903], [9.858, 9.997, 17.67], [5.143, 4.027, 18.804], [5.616, 2.949, 15.06], [8.062, 0.32, 15.752], [5.8, 1.892, 17.504], [7.77, 7.32, 17.861], [5.284, 7.77, 14.212], [1.736, 9.526, 18.792]]}, "notes_on_the_results": {"known_limit": "Where our DFT code holds a lanthanide's 4f shell in the core, it uses pslibrary's PAW files with an added f projector. That projector was set by agreement with VASP, so a repeat in VASP isn't wholly independent. "}, "run_times": ["melt and quench of 2 cells with the learned potential PET-MAD, 64 runs (170 atoms): 2,822 to 5,839 s each on 4 vCPUs (AMD EPYC, Intel Xeon).", "r²SCAN relaxation in our DFT code, 128 runs (170 atoms): 163 to 1,241 s each on 16 vCPUs (AMD EPYC, Intel Xeon).", "HSE06 single point in our DFT code, 3 runs (170 atoms): 606 to 1,069 s each on 16 vCPUs (AMD EPYC, Intel Xeon)."]}